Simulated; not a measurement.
{"formula": "Pd3CuAl4", "space_group": "P4/mmm", "property": "optical response and colour of a metal", "method": {"name": "r²SCAN", "program": "dft", "known_error": "In our tests on 21 metals, its reflectance near 633 nm missed the measured one by 4 percentage points in the median, but by 19 to 28 in copper, TiN and AuAl₂, and in an earlier test by 38 in VN."}, "notes": ["The spectrum is that of independent particles, without local fields or spin–orbit coupling. The free electrons' damping isn't calculated, but taken as 0.1 eV. The transitions between bands are smeared by 0.1 eV, and their lifetimes, which would smooth peaks and dips, are left out.", "A reflectance is a flat surface's at normal incidence, and the colour is that of its mirror reflection in daylight. They and ε are means over polarisations. The film is free-standing and has that mean ε, and the sunlight is AM1.5G. The sphere is far smaller than the wavelength, and a value for a range is a mean over photon energy. The dip is the lowest clear local minimum from 390 to 750 nm, and its place is only rough.", "The lowest plasmon is taken as the first energy at which ε₁ rises through zero with an ε₂ under 2, or under 5 if that zero is sharp. The strongest peak of energy loss can lie far higher. Over 8 eV ε₁ often grazes zero, so the plasmon can be many eV wide, and another zero could have counted. Its energy hasn't been tested against measurement."], "caution": "The crystal's structure or ground state is in some doubt; see the notes after the results.", "values": {"unscreened_plasma_energy_of_free_electrons_eV": 7.03, "least_unscreened_plasma_energy_over_polarisations_eV": 6.55, "polarisation_of_plasmon_and_onset": "none, as they are those of the mean ε", "lowest_plasmon_eV": 17.74, "interband_onset_eV": null, "reflectance_percent": {"450 nm": 46, "550 nm": 43, "633 nm": 57, "650 nm": 62}, "permittivity_at_633_nm": {"ε1": -5.0, "ε2": 7.0}, "dip_in_reflectance": {"wavelength_nm": 570, "reflectance_percent": 42}, "interband_ε2": {"0.5 eV": 55, "0.75 eV": 26, "1 eV": 12, "1.25 eV": 9.5, "1.5 eV": 8.0, "2 eV": 6.5, "3 eV": 12, "5 eV": 5.5}, "plasmonic_quality_−ε1/ε2_at_633_nm": 0.72, "colour_CIELAB": {"L*": 73, "a*": 6, "b*": -1, "C*": 6}, "sunlight_absorbed_by_an_opaque_piece_percent": 31, "daylight_through_a_10_nm_film_percent": 42, "width_of_hyperbolic_range_eV": 0.0, "absorption_of_a_small_sphere_in_water_um2_per_um3": {"400 to 700 nm": 24, "700 to 1350 nm": 3.9}, "mean_interband_ε2_from_800_to_2500_nm": 20}, "structure": {"cell": {"a": 3.034, "c": 12.077}, "sites": [["Pd", "1a", 0, 0, 0], ["Pd", "2g", 0, 0, 0.2568], ["Cu", "1b", 0, 0, 0.5], ["Al", "2h", 0.5, 0.5, 0.1269], ["Al", "2h", 0.5, 0.5, 0.38]], "relaxed_in": "r²SCAN", "starting_structure": "a calculated one from the Alexandria database"}, "ground_state": {"method": "r²SCAN", "program": "dft", "energy_above_hull_meV_per_atom": 27, "magnetic_order": "none"}, "notes_on_the_results": {"notes": ["The free electrons' plasma energy is 7.03 eV (7.3 across c and 6.5 along c). The mean ε₁ first rises through zero at 2.24 eV, but with an ε₂ of 10 that is too damped to count as a plasmon. The lowest zero that is sharp, or has little loss, is the plasmon at 17.74 eV.", "Up to 8 eV, the mean ε₂ of the transitions between bands has a local peak of 12 at 2.8 eV. It is already over 1 at 0.3 eV, the lowest energy that is looked at, so no onset is given. A clear window, in which it stays under 1 just above the plasmon, is looked for only where the plasmon lies under 5 eV.", "Between 0.5 and 5 eV, a small sphere of it in water absorbs with its most prominent peak at 1.99 eV, where its cross-section for each volume is 33 μm² per μm³ and ε is −3.3 + 4.4i for the polarisation that absorbs most. By 5 eV that cross-section has risen further, to 76. The sphere's plasmon needs ε₁ near −3.5 and a small ε₂.", "From 5.08 eV to 5.95 eV, ε₁ is negative for one polarisation and positive for another, and that is the widest of several such stretches. But to count as hyperbolic it has to be larger in size than ε₂ in both, and no such range is 0.05 eV wide. Within that stretch it comes nearest at 5.21 eV, where ε is 0.72 + 5.1i across c and −0.84 + 5.9i along c.", "The remaining notes are on the crystal's structure and ground state.", "Another structure of this formula, one built by analogy with a form of Pd₃PtAl₄, in space group R3, lies 27 meV per atom below the crystal."]}, "run_times": {"this_property": ["r²SCAN single point with independent-particle optics (8 atoms, 588 k-points, 147-point k-mesh for the optics, 94 bands, k·p interpolation between the k-points): 63 s on 4 vCPUs (Intel Xeon)."]}}